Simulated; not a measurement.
{"fragment": "SiH2Cl2", "formula": "SiH2Cl2", "face": "TaSi₂(10-12)", "about": "Part of a network of reactions for the thermal atomic layer deposition of TaSi2 on itself. The slab was cut from the crystal at rev-vdW-DF2's lattice (a = 4.800, c = 6.586 Å), and is 7.6 Å thick, with its lowest 52% of atoms held and Si outermost. In rev-vdW-DF2 it had the lowest surface energy of 24 endings of 6 low-index faces that aren't polar, each in its smallest cell, at chemical potentials midway between those of the film's equilibria with its two neighbouring solids. In rev-vdW-DF2's tests of this slab with Cl, CO and an adatom, a finer k-mesh than the energies' moved an energy of adsorption by up to 0.009 eV (0.6%), a wider cell (where the site was the same) by 0.01 eV (0.7%), and more held layers by 0.06 eV (3.8%), where the percentages are of those energies' mean size.", "method": "Plane-wave PAW DFT. rev-vdW-DF2 made the structures and vibrations, from starts that learned potentials proposed, and r²SCAN+rVV10, optB88-vdW and RPBE are single points on those structures. optB88-vdW is close kin to rev-vdW-DF2, so their agreement shows little, and RPBE has no dispersion, so it binds large fragments too weakly. A star marks what is adsorbed. Each fragment is alone in its cell on a clean face, where a film that grows is crowded and rough. Energies are electronic, with no zero-point energy unless they say so. The slab is Ta27Si60, with its lowest 45 atoms held, in a cell of 1.53 nm² by 25 Å, with a dipole correction. Its k-mesh is 2×2 shifted for structures and 3×3 shifted for energies, which are extrapolated from a Gaussian smearing of 0.2 eV. Each energy had a search for lower electronic states. rev-vdW-DF2's also tested for a magnet, and the other methods have spin only where it found one. Free molecules and solids were relaxed in rev-vdW-DF2 too, in cells and meshes of their own, and each method has one cutoff for them and the slab. Atoms count as bonded within 1.22 times the sum of their covalent radii plus 0.1 Å, and hollows of different stacking aren't told apart. Wavenumbers are with the slab held still, so by the reduced mass the stretch of a bond to one of its atoms is too low, by up to about half where that atom is much the lighter.", "search": "The learned potential PET-MAD relaxed 112 starts, which were made by bringing the free molecule down onto the face, and as that could put its centre on the slab, 48 more that were docked. It then tried 64 changes to the lowest. Another learned potential relaxed 144 more starts. DFT relaxed 4 of the proposed structures.", "known_errors": ["Against 9 binding energies of H, O and small molecules on Ru, Rh and Ir, derived from measurements, the mean absolute error was 0.33 eV (29% of the mean size) in rev-vdW-DF2, 0.49 (43%) in r²SCAN+rVV10, 0.33 (29%) in optB88-vdW and 0.29 (25%) in RPBE. In rev-vdW-DF2, all of them were too strong. RPBE's error is mostly that of NH₃ and two alkanes, which it binds too weakly or not at all. In rev-vdW-DF2, 7 differences between them of over 0.2 eV (0.61 on average) were 25% off, and 100% had the right sign. So rev-vdW-DF2 missed our pass mark (0.2 eV and 25%, with differences under 50% off and 85% right in sign). Trends between faces are barely tested. No measured case had a halogen, a precursor or a large ligand, or was on Mo or a compound.", "A random 75 early fragments were searched again, about three times as hard and from another seed. In rev-vdW-DF2 that found a state over 0.1 eV lower (3% of a mean formation energy) in 6 of them, by at most 0.8 eV. The larger ones among them had had about 50 to 65 starts on PET-MAD, where later ones have 112."], "first_starts_that_became_something_else_on_PET-MAD": {"SiHCl2* + H*": 1, "SiHCl* + Cl* + H*": 1}, "adsorption_energy_eV": {"reaction": "SiH2Cl2(g) → SiH2Cl2*", "rev-vdW-DF2": -0.88, "r²SCAN+rVV10": -0.91, "optB88-vdW": -0.73, "RPBE": 0.03, "range": "0.94 eV, 147% of their mean size (0.18 eV without RPBE)", "signs": "too near zero to tell"}, "formation_energy_eV": {"reaction": "2 HCl(g) + SiH4(g) → SiH2Cl2* + 2 H2(g)", "rev-vdW-DF2": -2.47, "r²SCAN+rVV10": -2.57, "optB88-vdW": -2.38, "RPBE": -1.4, "range": "1.17 eV, 53% of their mean size (0.19 eV without RPBE)", "signs": "agree"}, "desorption": {"about": "Whole, by detailed balance with an ideal gas, assuming that every collision sticks with no barrier, on 15 sites a nm². It may react sooner. The adsorbate's atoms vibrate harmonically on a rigid slab, with imaginary modes and those under 50 cm⁻¹ raised to that, which understates the entropy of what is loosely bound.", "°C": [200, 300, 400], "rev-vdW-DF2_zero_point_change_on_adsorbing_eV": -0.04, "free_energy_of_adsorption_at_10_Pa_eV": {"rev-vdW-DF2": [0.37, 0.63, 0.88], "r²SCAN+rVV10": [0.34, 0.6, 0.85], "optB88-vdW": [0.52, 0.78, 1.03]}, "log10_rate_constant_per_s": {"rev-vdW-DF2": [7.8, 9.4, 10.4], "r²SCAN+rVV10": [7.5, 9.1, 10.2], "optB88-vdW": [9.4, 10.7, 11.6], "range": [1.9, 1.6, 1.4]}, "unbound_at_this_structure_or_too_weakly_bound_for_a_rate_in": ["RPBE"]}, "in_rev-vdW-DF2": {"bonded": "Si to 1 Si and 2 Ta; H to 1 Ta (×2)", "bonds_to_the_slab_Å": {"Si2–Si(s)": [2.67], "Si2–Ta(s)": [2.67, 2.68], "H3–Ta(s)": [1.9], "H4–Ta(s)": [1.91]}, "own_bonds_Å": {"Cl1–Si2": 2.11, "Si2–H3": 1.71, "Si2–H4": 1.68, "Si2–Cl5": 2.12}, "bader_charge_e": -0.7, "bader_charges_e": {"Cl1": -0.73, "Si2": 1.84, "H3": -0.54, "H4": -0.57, "Cl5": -0.71}, "work_function_eV": {"clean": 4.94, "with_it": 5.08}, "d_band_centre_of_the_bonded_atoms_when_clean_eV": 0.62, "largest_move_of_a_slab_atom_Å": 0.18, "wavenumbers_cm-1": "59 62 78 131 143 223 234 452 470 541 568 1032 1205 1439 1473", "poses_and_their_eV_above_it_on_the_structures_mesh": [["Si to 1 Si and 2 Ta; H to 1 Ta (×2)", 0.0], ["Cl to 1 Si; Si to 1 Si and 1 Ta; H to 1 Ta", 0.22]], "structure_Å": "Cl1 0.00 0.00 2.48; Si2 1.57 0.69 1.27; H3 0.89 2.19 0.79; H4 2.59 -0.65 1.24; Cl5 2.74 1.61 2.78; Ta(s) 1.26 1.95 -1.06; Ta(s) 2.60 -0.87 -0.65; Si(s) 3.73 1.57 -0.04"}, "doubts": ["Some of these results are doubtful; see the notes after them."], "notes_on_the_results": {"doubts": ["In DFT 2 of its 4 starts didn't stay whole, and the lowest of those became SiHCl2* + H*, so this minimum may be a high and short-lived one, whose energy is no guide to how strongly the face binds it."]}, "run_times": ["a search for a fragment's poses with the learned potential PET-MAD (92 atoms): 640 s on 16 vCPUs (AMD EPYC).", "relaxations with a learned potential, and not DFT (92 atoms): 17 s on one shared H100.", "rev-vdW-DF2 relaxation of a slab, 5 runs (87 to 92 atoms): 36 to 276 s each on 16 vCPUs (AMD EPYC).", "rev-vdW-DF2 single point on a slab, with a search for lower electronic states, 3 runs (87 to 92 atoms): 24 to 474 s each on 16 vCPUs (AMD EPYC).", "r²SCAN+rVV10 single point on a slab, with a search for lower electronic states, 2 runs (87 to 92 atoms): 135 to 230 s each on 16 vCPUs (AMD EPYC).", "optB88-vdW single point on a slab, with a search for lower electronic states, 2 runs (87 to 92 atoms): 43 to 78 s each on 16 vCPUs (AMD EPYC).", "RPBE single point on a slab, with a search for lower electronic states, 2 runs (87 to 92 atoms): 48 to 79 s each on 16 vCPUs (AMD EPYC).", "rev-vdW-DF2 force constants of an adsorbate by finite differences in the DFT code (92 atoms): 798 s on 16 vCPUs (AMD EPYC)."]}